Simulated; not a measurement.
{"formula": "Ce3Ru4Al12", "space_group": "P6_3/mmc", "property": "vacancy", "of": {"defect": "Ce vacancy", "charge": 0}, "method": {"name": "r²SCAN supercell, relaxed in a fixed cell", "program": "dft", "known_error": "In 25 pure metals the vacancy's energy was 0.3 eV from the measured one on average and up to 1.1 eV off; no alloy or metallic compound was checked, and of magnetic compounds only two oxides, whose O vacancies were 0.3 and 0.9 eV too high."}, "notes": ["It is in an antiferromagnetic supercell of 76 atoms that repeats every 8.9 Å.", "Without a U, a semilocal functional misjudges the 4f shell of Ce. So a vacancy that changes the number of 4f electrons may be 1 eV or more off, and in an oxide one that adds to them is probably too cheap.", "In the compound the chemical potential of Ce is at most its element's, and wherever it is lower, the vacancy costs less by as much.", "The remaining notes are on the crystal's structure and ground state.", "r²SCAN leaves the 4f electron of trivalent Ce at the Fermi level, which can make an insulator a metal. A partly filled 4f shell has several states in r²SCAN, and a calculation can end in one that is up to 0.1 eV per atom above the lowest.", "r²SCAN can give a metal moments that are too large, or that the real one lacks, and can choose the wrong order."], "caution": "Some of these results are doubtful; see the notes after them.", "structure": {"cell": {"a": 8.858, "c": 9.534}, "sites": [["Ce", "6h", 0.1935, 0.387, 0.25], ["Ru", "2a", 0, 0, 0], ["Ru", "6g", 0.5, 0, 0], ["Al", "2b", 0, 0, 0.25], ["Al", "4f", "1/3", "2/3", 0.0028], ["Al", "6h", 0.5618, 0.1236, 0.25], ["Al", "12k", 0.162, 0.324, 0.5777]], "relaxed_in": "r²SCAN", "starting_structure": "a measured one from the Crystallography Open Database"}, "values": {"formation_energy_with_its_atom_put_in_its_element_eV": 3.02, "the_same_with_no_atom_moved_eV": 3.55, "element_as": "fcc Ce (space group Fm-3m)", "change_of_net_moment_muB": 1.1}, "ground_state": {"method": "r²SCAN", "program": "dft", "energy_above_hull_meV_per_atom": 0, "magnetic_order": "antiferromagnetic"}, "notes_on_the_results": {"notes": ["Those differ slightly, which adds to the error of any difference between the runs, and can by itself fail a check.", "Relaxing moves the nearest atoms: 11 Al by 0.02 to 0.40 Å inwards; 4 Ru by 0.05 Å outwards.", "A learned potential (PET-OMat) gave DFT its first guess, and found no other low minimum by pushing the atoms around this vacancy. From the undistorted crystal, DFT reached the same energy."]}, "run_times": {"this_property": ["The learned potential PET-OMat, relaxations of a supercell with a vacancy (75 atoms, 1 defect position): 36 s on 16 vCPUs (AMD EPYC).", "r²SCAN relaxation in a fixed cell, 2 runs (75 atoms, 18 k-points, spin-polarised, 5 steps): 36 to 46 min each on 16 vCPUs (Intel Xeon).", "r²SCAN single point, 3 runs (spin-polarised): from 43 s (38 atoms, 36 k-points) to 2.8 min (38 atoms, 294 k-points) on 16 vCPUs (Intel Xeon), summing to 5.6 min.", "r²SCAN single point, with its SCF unconverged (75 atoms, 147 k-points, spin-polarised): 2.7 h on 16 vCPUs (Intel Xeon).", "r²SCAN single point (75 atoms, 147 k-points, spin-polarised): 3.2 h on 32 vCPUs (Intel Xeon).", "r²SCAN relaxation in a fixed cell (76 atoms, 18 k-points, spin-polarised, 4 steps): 2.6 min on 16 vCPUs (Intel Xeon).", "Together these used 170 vCPU-hours.", "Its runs, timed or not, include those on the perfect crystal, but not any shared ones behind its element's energy."]}}